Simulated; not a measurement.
{"formula": "BiIn2RuO8", "space_group": "Cmmm", "property": "effective masses", "method": {"name": "r²SCAN without spin–orbit coupling or phonons, as the bare bands' conductivity masses, averaged over each edge's carriers at 300 K", "program": "The DFT code and BoltzTraP2 26.3.1"}, "notes": ["A carrier's mass is the harmonic mean over directions.", "The distance to the next band is the least at one k-point, among the states within 0.1 eV of the edge.", "The masses are averaged over magnetic domains.", "Spin–orbit coupling on its heavy atoms can change the masses markedly.", "The moments are held in their order, which a real crystal may have lost at 300 K. Another order, even of nearly the same energy, can halve or double a heavy mass.", "The remaining notes are on the crystal's structure and ground state.", "The magnetic orders were compared without spin–orbit coupling, which is strong on Ru, and can change which is lowest.", "r²SCAN can choose the wrong magnetic order, or give one to a crystal that really has none."], "caution": "Some of these results are doubtful; see the notes after them.", "values": {"electron_mass_mₑ": 6.4, "electron_masses_by_direction_mₑ": {"along b": 4.3, "along a": 4.7, "along c": 49}, "electron_density_of_states_mass_mₑ": 7.7, "effective_density_of_conduction_states_at_300_K_per_cm3": 5.4e+20, "distance_to_the_next_conduction_band_of_its_spin_eV": 0.38, "hole_mass_mₑ": 6.4, "hole_masses_by_direction_mₑ": {"along a": 3.9, "along b": 5.6, "along c": 31}, "hole_density_of_states_mass_mₑ": 8.8, "effective_density_of_valence_states_at_300_K_per_cm3": 6.6e+20, "distance_to_the_next_valence_band_of_its_spin_eV": 0.1}, "structure": {"cell": {"a": 6.729, "b": 6.881, "c": 6.532}, "sites": [["Bi", "2a", 0, 0, 0], ["In", "4l", 0, 0.5, 0.2555], ["Ru", "2d", 0, 0, 0.5], ["O", "4g", 0.3076, 0, 0], ["O", "4h", 0.2799, 0, 0.5], ["O", "8n", 0, 0.1855, 0.2711]], "relaxed_in": "r²SCAN", "starting_structure": "a calculated one from the Alexandria database"}, "ground_state": {"method": "r²SCAN", "program": "dft", "energy_above_hull_meV_per_atom": 42, "magnetic_order": "antiferromagnetic"}, "notes_on_the_results": {"notes": ["The gap of these bands, 0.26 eV, is well under HSE06's, 1.51, but HSE06 can overstate the gaps of such compounds, so either may be the nearer.", "The real crystal may be a metal, without these band edges.", "The magnetic cell is twice as large as the crystal's primitive cell. That folds the bands, so the next band can be the same one, brought from another wavevector.", "The remaining notes are on the crystal's structure and ground state.", "Without a U, the gap in r²SCAN of a compound with moments on an open d shell can be several times too narrow."], "on_the_method": {"known_error": "We have no test on magnets or on bands as narrow as its electrons' and holes', whose masses depend strongly on the functional, and whose real carriers often hop as small polarons."}}, "run_times": {"this_property": ["r²SCAN single point with band energies, 5 runs (24 atoms, 288 k-points, spin-polarised): from 39 s (bands at 63 k-points) to 91 s (bands at 320 k-points) on 16 vCPUs (AMD EPYC), summing to 5.7 min.", "BoltzTraP2, band interpolation and Boltzmann transport (24 atoms, 10 bands, 569 irreducible k-points): 10 s on 4 vCPUs (AMD EPYC).", "Together these used 92 vCPU-minutes."]}}